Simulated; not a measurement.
{"material": "amorphous SiO₂/largely crystalline HfO₂ with an oxide layer of 50% Ba and 50% Y", "family": "dipole layers between amorphous silica and largely crystalline hafnia", "design": {"dopant": "Y", "codopant": "Ba", "share": 50}, "added_cations_1e14_per_cm2": {"Ba": 3.63, "Y": 3.63}, "method": "Learned potentials made this structure. NEP89 quenched the two films, and PET-MAD relaxed them, and then, with every mass set to 25 u, melted the middle of the stack at 5000 K, held it at 3200 K for 4.5 ps, cooled it to 1400 K in 9 ps and then to 100 K, and relaxed it. r²SCAN at 500 eV (PAW, Γ point, dipole correction) then relaxed it for up to 12 steps, towards 0.12 eV/Å. Atoms tagged 0 stayed where the potentials put them, and those tagged 2 moved as one body. The undoped stacks' and crystalline oxides' values were calculated beforehand in the DFT code, with the same PAW files. A threshold shift is the vacuum step of a blank, which is the same stack with a layer of HfO₂, less this stack's.", "check_against_measurements": "This method missed its check: for six elements, differences between mean shifts were 0.32 V off, where 0.25 was allowed and predicting no change gives 0.44. That supports a large change's direction, and not its size. The other quantities are unchecked. No measured shift was compared for Ba. Measured with Y alone, in other stacks: −0.14 V for 0.1 nm of its oxide, and −0.22 V for 0.7 nm (Zheng et al., IEEE Transactions on Electron Devices, 2022).", "limits": "There is no silicon channel, gate metal or fixed charge, and the layer was put at the interface by hand. The potentials have no explicit long-range electrostatics. PET-MAD's energies favour large dipoles more than r²SCAN's do, so it probably exaggerates differences between layers. The slab's free faces can set its gap. The melt's height is fixed by an assumed volume for each oxide, which the added thickness mostly repeats.", "note": "This is one small glass. Its step scatters from glass to glass by 0.6 to 1.2 V, depending on the layer, so only the mean of many is a prediction. A state's shares are as the DFT code divides it among the atoms, and another division would give other shares.", "zero_of_the_shifts": "The blank only adds HfO₂ to HfO₂, which should shift nothing, yet its vacuum step lies 0.26 ± 0.05 V from that of the stack with no layer, for an unknown cause. So the zero of these shifts is unsure by about that much, and those from the blank were mostly more negative than the measured ones.", "threshold_shift_of_all_cells_V": {"mean": -1.091, "standard_error": 0.063, "cells": 128, "mean_from_the_stack_with_no_layer": -0.827}, "r2SCAN": {"vacuum_step_hafnia_less_silica_eV": -1.228, "slab_gap_eV": 4.241, "highest_filled_state_shares": {"Si": 0.02, "O": 0.95, "Hf": 0.0, "Y": 0.01, "Ba": 0.01}, "lowest_empty_state_shares": {"Si": 0.01, "O": 0.54, "Hf": 0.19, "Y": 0.04, "Ba": 0.22}, "threshold_shift_V": -0.793, "largest_force_left_eV_per_angstrom": 0.088, "dopants": {"Ba": {"effective_coordination_number": 5.98, "oxygen_bond_angstrom": 2.761, "share_of_its_oxygens_on_Si": 0.7, "share_of_its_oxygens_on_Hf": 0.35}, "Y": {"effective_coordination_number": 4.63, "oxygen_bond_angstrom": 2.205, "share_of_its_oxygens_on_Si": 0.67, "share_of_its_oxygens_on_Hf": 0.33}}, "Si_O_Si_bridges": 40, "oxygens_on_one_Si": 16, "O_O_bonds": 0}, "structure_from_the_learned_potentials": {"cell_angstrom": [10.5, 10.5, 29.0], "elements": "Si O O Si O O Si O O O O O O O O O O O Si Si O Si O O O O Si Si O O Si O O Si Si O Si O Si Si O O O O Si Si O O O O O O O Si Si O O O Si Si Si O O Si O O O Si O O O Si O Hf Hf O Hf O O O Hf O O Hf O O O O O O Hf Hf Hf O O O O Hf O Hf Hf O O Hf Hf O O Hf O Hf Hf O Hf O Hf O Hf O O O O O Hf O O Hf O O O Hf O O O O O O O O O O O Hf O Hf O O O Y Y Ba Ba Ba Y O O O O O Y O Ba O", "tags": "110110010111001001101111011001000100010100000111100100100011011010001010111222122112212221121211222211121221122221121111221122121121211221221112111111111111111111", "positions_angstrom": [[4.798, 1.969, 12.897], [3.719, 6.807, 9.466], [6.627, 9.704, 5.148], [0.217, 0.776, 11.026], [5.487, 3.109, 13.799], [6.718, 4.893, 7.341], [4.509, 2.993, 8.055], [5.898, 2.88, 8.861], [7.6, 8.615, 7.439], [9.539, 0.384, 12.007], [3.864, 0.946, 13.793], [2.764, 6.114, 14.647], [5.556, 5.339, 5.004], [1.045, 4.351, 5.665], [4.142, 9.569, 9.511], [8.348, 3.036, 8.005], [1.243, 9.675, 5.278], [7.347, 4.602, 9.997], [9.706, 6.24, 9.887], [0.204, 8.68, 6.055], [0.421, 1.672, 15.182], [3.623, 7.396, 14.996], [4.541, 8.058, 11.581], [0.338, 7.409, 9.827], [4.457, 6.346, 7.124], [1.541, 1.245, 11.885], [2.227, 2.74, 11.933], [7.862, 9.688, 6.224], [9.864, 2.401, 5.968], [10.255, 4.78, 9.528], [4.021, 10.445, 8.164], [7.293, 3.114, 5.556], [2.915, 6.08, 5.031], [0.528, 3.374, 9.548], [3.371, 5.82, 8.187], [4.822, 3.277, 6.475], [7.117, 3.914, 8.585], [6.254, 7.914, 9.573], [1.555, 5.878, 5.92], [7.77, 5.062, 11.512], [3.652, 4.265, 8.604], [3.831, 10.454, 5.044], [1.917, 5.953, 7.502], [3.85, 1.557, 8.254], [6.113, 4.17, 6.003], [4.674, 8.084, 10.0], [6.585, 5.681, 12.363], [9.263, 3.422, 16.386], [5.897, 0.92, 12.275], [1.891, 1.73, 5.897], [5.171, 9.845, 7.182], [1.776, 3.551, 10.575], [8.015, 0.734, 6.713], [0.844, 2.901, 6.401], [9.386, 1.904, 15.666], [9.223, 9.119, 5.546], [2.683, 10.059, 7.328], [0.941, 3.118, 8.015], [10.422, 8.889, 9.25], [7.723, 8.051, 8.908], [2.395, 0.167, 5.842], [8.987, 6.17, 11.333], [5.154, 7.368, 14.374], [8.362, 2.306, 6.534], [0.688, 10.079, 10.022], [4.749, 7.971, 5.125], [0.517, 7.113, 5.663], [4.431, 6.442, 5.51], [8.817, 9.063, 9.604], [0.293, 8.938, 7.662], [10.219, 2.081, 10.13], [5.069, 9.499, 5.583], [10.128, 9.019, 18.314], [6.309, 2.041, 19.848], [8.905, 0.28, 18.47], [3.668, 9.072, 22.176], [4.786, 7.323, 22.465], [6.151, 0.32, 23.938], [2.474, 5.791, 18.646], [3.667, 5.577, 22.177], [4.783, 0.322, 22.463], [10.18, 3.854, 20.236], [6.257, 9.882, 14.887], [7.449, 9.066, 23.566], [3.668, 2.074, 22.175], [0.107, 7.311, 20.325], [8.919, 5.569, 22.177], [6.195, 2.066, 21.979], [8.593, 0.316, 23.988], [10.172, 5.574, 18.232], [8.799, 7.21, 18.091], [2.2, 9.07, 23.57], [0.897, 5.478, 19.864], [3.344, 3.824, 23.989], [10.082, 2.003, 18.462], [7.519, 3.755, 20.085], [8.593, 3.815, 23.987], [4.783, 3.825, 22.463], [8.598, 7.318, 23.994], [7.446, 2.066, 23.564], [3.72, 0.148, 18.578], [7.583, 7.271, 19.817], [4.984, 5.423, 18.356], [2.198, 2.073, 23.565], [3.896, 7.238, 18.537], [0.902, 3.823, 23.939], [8.92, 9.066, 22.176], [0.887, 9.192, 19.865], [5.033, 3.807, 20.379], [10.037, 7.318, 22.468], [10.033, 3.818, 22.464], [0.949, 9.061, 21.986], [7.448, 5.567, 23.566], [10.201, 0.305, 20.32], [6.45, 9.059, 19.837], [3.35, 7.325, 23.996], [1.065, 2.2, 19.772], [8.112, 7.149, 16.26], [4.023, 7.509, 16.58], [7.51, 0.298, 20.007], [6.196, 9.064, 21.982], [6.156, 7.318, 23.939], [3.606, 3.905, 18.899], [2.108, 2.898, 18.044], [6.152, 3.821, 23.937], [2.198, 5.573, 23.569], [5.01, 0.243, 20.306], [0.945, 2.066, 21.981], [7.601, 9.105, 18.057], [8.863, 3.727, 18.464], [6.196, 5.568, 21.981], [2.258, 3.856, 20.368], [0.946, 5.567, 21.983], [7.492, 2.102, 18.185], [2.153, 0.503, 19.744], [3.344, 0.324, 23.988], [8.918, 2.065, 22.173], [5.103, 9.082, 18.271], [0.906, 7.317, 23.944], [0.902, 0.322, 23.938], [3.314, 0.4, 16.686], [6.452, 5.483, 19.811], [5.016, 7.311, 20.275], [10.034, 0.317, 22.464], [8.893, 0.601, 16.496], [3.014, 8.826, 14.436], [7.645, 5.366, 18.133], [2.147, 0.323, 14.949], [4.953, 9.435, 13.238], [7.412, 4.895, 14.692], [4.066, 5.466, 12.366], [5.978, 1.563, 15.992], [6.292, 8.359, 16.253], [2.586, 8.699, 18.925], [3.864, 2.597, 11.706], [4.712, 2.077, 18.48], [2.014, 3.554, 13.268], [8.23, 2.078, 14.527], [7.963, 1.708, 12.479], [8.546, 6.65, 8.807], [1.352, 4.21, 15.67], [8.364, 3.784, 12.291]]}, "structure_after_r2SCAN": {"cell_angstrom": [10.5, 10.5, 29.0], "elements": "Si O O Si O O Si O O O O O O O O O O O Si Si O Si O O O O Si Si O O Si O O Si Si O Si O Si Si O O O O Si Si O O O O O O O Si Si O O O Si Si Si O O Si O O O Si O O O Si O Hf Hf O Hf O O O Hf O O Hf O O O O O O Hf Hf Hf O O O O Hf O Hf Hf O O Hf Hf O O Hf O Hf Hf O Hf O Hf O Hf O O O O O Hf O O Hf O O O Hf O O O O O O O O O O O Hf O Hf O O O Y Y Ba Ba Ba Y O O O O O Y O Ba O", "tags": "110110010111001001101111011001000100010100000111100100100011011010001010111222122112212221121211222211121221122221121111221122121121211221221112111111111111111111", "positions_angstrom": [[4.731, 1.888, 12.994], [3.71, 6.808, 9.466], [6.627, 9.704, 5.148], [0.181, 0.782, 11.001], [5.434, 3.015, 13.901], [6.718, 4.893, 7.341], [4.509, 2.993, 8.055], [5.895, 2.885, 8.862], [7.6, 8.615, 7.439], [9.49, 0.38, 11.963], [3.789, 0.869, 13.886], [2.68, 5.998, 14.651], [5.556, 5.339, 5.004], [1.045, 4.351, 5.665], [4.134, 9.567, 9.509], [8.348, 3.036, 8.005], [1.243, 9.675, 5.278], [7.374, 4.563, 10.011], [9.687, 6.236, 9.915], [0.204, 8.68, 6.055], [0.348, 1.534, 15.289], [3.539, 7.265, 15.043], [4.538, 8.045, 11.593], [0.304, 7.422, 9.858], [4.457, 6.346, 7.124], [1.507, 1.219, 11.861], [2.184, 2.707, 11.962], [7.862, 9.688, 6.224], [9.864, 2.401, 5.968], [10.278, 4.798, 9.526], [4.021, 10.445, 8.164], [7.293, 3.114, 5.556], [2.915, 6.08, 5.031], [0.54, 3.383, 9.553], [3.371, 5.82, 8.187], [4.822, 3.277, 6.475], [7.117, 3.914, 8.585], [6.236, 7.918, 9.568], [1.555, 5.878, 5.92], [7.77, 5.003, 11.541], [3.652, 4.265, 8.604], [3.831, 10.454, 5.044], [1.917, 5.953, 7.502], [3.85, 1.557, 8.254], [6.113, 4.17, 6.003], [4.659, 8.084, 10.01], [6.556, 5.58, 12.38], [9.143, 3.235, 16.483], [5.833, 0.839, 12.379], [1.891, 1.73, 5.897], [5.171, 9.845, 7.182], [1.782, 3.543, 10.597], [8.015, 0.734, 6.713], [0.844, 2.901, 6.401], [9.298, 1.732, 15.75], [9.223, 9.119, 5.546], [2.683, 10.059, 7.328], [0.941, 3.118, 8.015], [10.402, 8.891, 9.247], [7.706, 8.055, 8.912], [2.395, 0.167, 5.842], [8.975, 6.122, 11.363], [5.07, 7.254, 14.416], [8.362, 2.306, 6.534], [0.663, 10.094, 9.996], [4.749, 7.971, 5.125], [0.517, 7.113, 5.663], [4.431, 6.442, 5.51], [8.798, 9.073, 9.596], [0.293, 8.938, 7.662], [10.212, 2.1, 10.118], [5.069, 9.499, 5.583], [10.013, 8.801, 18.399], [6.174, 1.83, 19.94], [8.781, 0.071, 18.558], [3.525, 8.85, 22.266], [4.642, 7.102, 22.555], [6.007, 0.099, 24.027], [2.36, 5.599, 18.769], [3.523, 5.356, 22.266], [4.64, 0.101, 22.552], [10.045, 3.649, 20.324], [6.126, 9.765, 15.027], [7.306, 8.844, 23.655], [3.525, 1.853, 22.264], [-0.035, 7.095, 20.412], [8.775, 5.348, 22.266], [6.051, 1.845, 22.068], [8.45, 0.095, 24.077], [10.056, 5.369, 18.314], [8.672, 7.002, 18.194], [2.057, 8.849, 23.659], [0.763, 5.269, 19.949], [3.201, 3.603, 24.078], [9.948, 1.795, 18.563], [7.384, 3.54, 20.181], [8.45, 3.593, 24.076], [4.64, 3.604, 22.552], [8.454, 7.097, 24.083], [7.302, 1.844, 23.653], [3.602, -0.078, 18.67], [7.446, 7.06, 19.916], [4.859, 5.204, 18.424], [2.054, 1.851, 23.654], [3.782, 7.03, 18.596], [0.758, 3.602, 24.028], [8.776, 8.844, 22.266], [0.763, 8.974, 19.95], [4.893, 3.601, 20.468], [9.894, 7.096, 22.558], [9.89, 3.596, 22.553], [0.805, 8.84, 22.075], [7.305, 5.346, 23.655], [10.066, 0.077, 20.401], [6.322, 8.845, 19.933], [3.206, 7.104, 24.085], [0.938, 1.99, 19.855], [8.002, 6.955, 16.359], [3.922, 7.32, 16.634], [7.376, 0.089, 20.094], [6.053, 8.843, 22.071], [6.013, 7.097, 24.029], [3.466, 3.703, 18.991], [1.958, 2.728, 18.126], [6.008, 3.6, 24.027], [2.054, 5.352, 23.658], [4.869, 0.015, 20.397], [0.801, 1.845, 22.07], [7.49, 8.892, 18.158], [8.737, 3.522, 18.563], [6.052, 5.347, 22.07], [2.128, 3.632, 20.468], [0.802, 5.345, 22.073], [7.362, 1.892, 18.281], [2.008, 0.295, 19.795], [3.2, 0.103, 24.077], [8.774, 1.844, 22.263], [4.996, 8.868, 18.346], [0.763, 7.096, 24.034], [0.759, 0.101, 24.028], [3.219, 0.212, 16.776], [6.314, 5.268, 19.902], [4.876, 7.094, 20.353], [9.89, 0.096, 22.553], [8.791, 0.432, 16.576], [2.947, 8.712, 14.505], [7.523, 5.161, 18.238], [2.079, 0.191, 15.034], [4.89, 9.345, 13.331], [7.347, 4.773, 14.729], [4.009, 5.446, 12.372], [5.878, 1.456, 16.09], [6.194, 8.195, 16.338], [2.478, 8.484, 19.03], [3.827, 2.55, 11.798], [4.576, 1.86, 18.584], [1.918, 3.492, 13.302], [8.189, 1.919, 14.566], [7.909, 1.65, 12.506], [8.525, 6.649, 8.838], [1.21, 4.121, 15.692], [8.37, 3.73, 12.333]]}, "run_times": ["melt and quench of 2 cells with the learned potential PET-MAD, 64 runs (162 atoms): 2,029 to 4,530 s each on 4 vCPUs (AMD EPYC, Intel Xeon).", "r²SCAN relaxation, 128 runs (162 atoms): 105 to 1,453 s each on 16 vCPUs (AMD EPYC, Intel Xeon).", "HSE06 single point, 4 runs (162 atoms): 361 to 460 s each on 16 vCPUs (AMD EPYC)."]}